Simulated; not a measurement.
{"formula": "GdOsB4", "space_group": "Pbam", "property": "Mössbauer parameters", "of": {"nucleus": "189Os"}, "method": {"name": "r²SCAN", "program": "dft", "known_error": "These runs use the DFT code's usual PAW data, as the ground state did."}, "notes": ["The parameters are for atoms at rest. Velocities are for the γ ray of 36.2 keV. The coupling is eQVzz, for the ground level's tabulated quadrupole moment Q of +860 mb (Stone, IAEA, INDC(NDS)-0833, 2021).", "The hyperfine field rests on the calculated magnetic order, leaves out its orbital and dipolar parts, which can be as large, and isn't given as a value. It has hardly been tested at this nucleus, and may be several times off.", "The isomer shift is against a source of ¹⁸⁹Ir, from the density at the nucleus by a straight line that is fitted to the measured shifts of 5 sites. So few sites, none of them in an alloy, make the known error itself unsure, and three of them are complex ions, which we calculated in salts of our own choice. We haven't compared this nucleus's calculated couplings with measured ones.", "Spin–orbit coupling is left out, which can move the gradients at and beside Gd and Os. In our tests it moved some heavy elements' by next to nothing, and Bi's in Bi₂Se₃ by over half.", "The gradients are those of the magnetic state, whose order, uneven filling of the orbitals or slight distortion can give a site a gradient or an asymmetry that the structure's symmetry forbids.", "The remaining notes are on the crystal's structure and ground state.", "r²SCAN can choose the wrong magnetic order in a metal."], "caution": "The crystal's structure or ground state is in some doubt; see the notes after the results.", "values": {"sites": {"Os": {"isomer_shift_mm_per_s": 0.1, "quadrupole_coupling_mm_per_s": 5.31, "Vzz_1e21_V_per_m2": 7.46, "asymmetry": 0.41, "Vzz_axis": "along c", "contact_hyperfine_field_T": null}}}, "structure": {"cell": {"a": 5.985, "b": 11.583, "c": 3.581}, "sites": [["Gd", "4g", 0.1276, 0.1501, 0], ["Os", "4g", 0.1398, 0.407, 0], ["B", "4h", 0.0254, 0.6904, 0.5], ["B", "4h", 0.1118, 0.5462, 0.5], ["B", "4h", 0.1378, 0.9697, 0.5], ["B", "4h", 0.2131, 0.8149, 0.5]], "relaxed_in": "r²SCAN", "starting_structure": "a calculated one from the Materials Project"}, "ground_state": {"method": "r²SCAN", "program": "dft", "energy_above_hull_meV_per_atom": 0, "magnetic_order": "antiferromagnetic", "kind_of_order_is_decided_in_this_method": false}, "notes_on_the_results": {"notes": ["At Os the calculation gives a contact hyperfine field of size 0.2 T.", "By Löwdin's projections in the DFT code, Os's d orbitals hold 6.76 electrons, and dxy + dx²−y² − (dxz + dyz)/2 − dz² is +0.26, with z along the axis of Vzz. These counts move charge from anions to cations, so they compare only between sites with like neighbours, and to about 0.03 electron. A positive imbalance makes Vzz more positive, but uneven p orbitals, which aren't counted, often outweigh it.", "The remaining notes are on the crystal's structure and ground state.", "The magnetic order is undecided, since the lowest states are too close to rank with confidence."]}, "run_times": {"this_property": ["r²SCAN single point with electric field gradients (24 atoms, 728 k-points, spin-polarised): 2.0 min on 16 vCPUs (Intel Xeon).", "r²SCAN single point with electric field gradients on a coarser k-mesh as a check (24 atoms, 360 k-points, spin-polarised): 7.0 min on 4 vCPUs (Intel Xeon).", "r²SCAN single point (24 atoms, 360 k-points, spin-polarised): 1.7 min on 16 vCPUs (AMD EPYC).", "Together these used 86 vCPU-minutes."]}}